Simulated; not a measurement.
{"formula": "Fe4Nb2O9", "space_group": "Cc", "property": "effective masses", "method": {"name": "r²SCAN+U without spin–orbit coupling or phonons, as the bare bands' conductivity masses, averaged over each edge's carriers at 300 K", "program": "The DFT code and BoltzTraP2 26.3.1"}, "notes": ["A carrier's mass is the harmonic mean over directions.", "The distance to the next band is the least at one k-point, among the states within 0.1 eV of the edge.", "A density-of-states mass is that of one band with both spins which would hold as many carriers.", "The moments are held in their order, which a real crystal may have lost at 300 K. Another order, even of nearly the same energy, can halve or double a heavy mass.", "These masses can depend strongly on the U, and with the same U two codes differed by a quarter in one of our tests. Real carriers in such a crystal may hop as small polarons, which are left out.", "Coordinates of k are in the reciprocal axes of the conventional cell.", "The remaining notes are on the crystal's structure and ground state.", "In our tests on oxides, the gap in r²SCAN with a U missed measured ones by 0.5 eV on average, and was about as often too wide as too narrow.", "r²SCAN+U can choose the wrong magnetic order, or give one to a crystal that really has none.", "With a U, an order of the d orbitals can distort a crystal far more than it really does."], "caution": "Some of these results are doubtful; see the notes after them.", "structure": {"cell": {"a": 9.058, "b": 5.233, "c": 14.249, "beta": 90.03}, "sites": [["Fe", "4a", 0, 0.0045, 0], ["Fe", "4a", 0.0044, 0.0156, 0.7069], ["Fe", "4a", 0.3329, 0.0063, 0.8861], ["Fe", "4a", 0.3361, 0.0196, 0.679], ["Nb", "4a", 0.1633, 0.4876, 0.0502], ["Nb", "4a", 0.1701, 0.4782, 0.3353], ["O", "4a", 0.0032, 0.3251, 0.2774], ["O", "4a", 0.0063, 0.3321, 0.6122], ["O", "4a", 0.0194, 0.3671, 0.9406], ["O", "4a", 0.1567, 0.1642, 0.1074], ["O", "4a", 0.1619, 0.2063, 0.4457], ["O", "4a", 0.1879, 0.1893, 0.7789], ["O", "4a", 0.3037, 0.3678, 0.9422], ["O", "4a", 0.3264, 0.3024, 0.2776], ["O", "4a", 0.3372, 0.3697, 0.6037]], "relaxed_in": "r²SCAN+U (U = 2.5 eV on Fe)", "starting_structure": "a calculated one from the Materials Project"}, "values": {"electron_mass_mₑ": 3.7, "electron_masses_by_direction_mₑ": {"at 19° from the normal to the ab plane": 2.3, "at 19° from a": 3.9, "along b": 8.7}, "electron_density_of_states_mass_mₑ": 3.4, "effective_density_of_conduction_states_at_300_K_per_cm3": 1.6e+20, "conduction_bottom_at": "zone-boundary point k = (1, 0, 0)", "distance_to_the_next_conduction_band_of_its_spin_eV": 0.0, "distance_to_the_conduction_bottom_of_the_other_spin_eV": 0.05, "hole_mass_mₑ": 20, "hole_masses_by_direction_mₑ": {"at 5° from a": 14, "along b": 19, "at 5° from the normal to the ab plane": 41}, "hole_density_of_states_mass_mₑ": 12, "effective_density_of_valence_states_at_300_K_per_cm3": 1.1e+21, "valence_top_at": "Γ", "distance_to_the_next_valence_band_of_its_spin_eV": 0.0, "distance_to_the_valence_top_of_the_other_spin_eV": 0.02}, "ground_state": {"method": "r²SCAN+U", "program": "dft", "energy_above_hull_meV_per_atom": 0, "magnetic_order": "ferrimagnetic"}, "notes_on_the_results": {"notes": ["The remaining notes are on the crystal's structure and ground state.", "The crystal's relaxation began in space group P-3c1 with 30 atoms in the primitive cell, and didn't keep that symmetry.", "The lowest calculated mixture of competing phases rests on the fitted energy of Fe, with which that metal's compounds are usually off by 0.1 eV for each of its atoms, and seldom by over 0.3. Alloys and other metal-rich compounds of Fe are left out in r²SCAN+U, and one of them might lower the mixture.", "Its opposed Fe moments are equal, as in an antiferromagnet, and it counts as ferrimagnetic only because no symmetry relates their sites."], "on_the_method": {"known_error": "We have no test on magnets or on bands as narrow as its electrons' and holes', whose masses depend strongly on the functional and the U, and whose real carriers often hop as small polarons."}}, "run_times": {"this_property": ["r²SCAN+U single point with band energies, 6 runs (30 atoms, 120 k-points, spin-polarised): from 36 s (bands at 1 k-point) to 8.3 min (bands at 320 k-points) on 16 vCPUs, summing to 25 min.", "BoltzTraP2, band interpolation and Boltzmann transport (30 atoms, 20 bands, 514 irreducible k-points): 12 s on 4 vCPUs (Intel Xeon).", "Together these used 6.6 vCPU-hours."]}}